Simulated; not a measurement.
{"film": "amorphous In–Ga–Zn oxide (In:Ga:Zn = 1:4:1)", "defect": "an oxygen vacancy", "method": "Plane-wave PAW DFT in VASP 6.6.1, with the potentials In_d, Ga_d_GW, Zn, O and H, at 450 eV, in a periodic amorphous cell of about 72 metal atoms, made self-consistent at the one k-point (¼, ¼, ¼). Each run begins with a rough one in PBEsol, which in a charged cell gives a BRMIX warning, as it starts from neutral atoms. Every run is a single point at a structure that r²SCAN relaxed in our DFT code, in a cell that a learned potential had quenched. A defect's structure is a minimum from a search about one site. It needn't be the lowest there, nor its charge the stable one. The cell has one defect for about 100 O, and a uniform background cancels any charge. Its O are matched to the perfect film's by the least movement, which also names any vacant site, and a distance from the defect is from the nearest of that site and its H. r²SCAN and LAK are meta-GGAs, and HSE06 is a screened hybrid. A quadrupole coupling, as NMR sees it, is C_Q = eQV_zz/h, where V_zz is the largest principal value in size of the electric field gradient at the nucleus, with the atoms at rest and no spin. η is that tensor's asymmetry, from 0 to 1, and near 1 the sign of C_Q means little. Q is 2.85783 for ²H, −25.58 for ¹⁷O, 772 for ¹¹⁵In, 107 for ⁷¹Ga and 122 for ⁶⁷Zn, in mb (Pyykkö, Mol. Phys. 116, 1328, 2018), the last good to 8%. The cores are frozen, so their polarisation is left out. The atoms described are any H, any hydroxyl's O, the nearest metal to any H on metal and, where electrons are trapped, the nearby metal or pair of metals whose spheres gain most s electrons in r²SCAN. Beside an H, those must also match the metals that hold the electrons in our DFT code. If that leaves no O or no metal, the most changed one is added, which is that within 4 Å whose 1s level the defect moves most, up or down. In, Ga and Zn count as bonded to O within 2.65, 2.35 and 2.5 Å, and to H within 2.45, 2.2 and 2.25, and H to O within 1.3.", "film's_making": "The film is modelled by 8 cubic, periodic and stoichiometric cells of 174 atoms, with no surface and no hydrogen of their own. A learned potential cooled each from a melt, at 10 K/ps from 1,900 to 700 K, at no pressure. r²SCAN relaxed the cells to zero pressure, though a cube keeps a shear stress of about 1 GPa, and aged them: it put a vacancy (neutral, and +2) or a proton at each O, or a hydride beside each metal atom, relaxed, undid that and relaxed again, and kept any form that was over 0.04 eV lower with no O–O or metal–metal bond. A wider search can still find lower ones. A sputtered or ALD film isn't made so, and its structure may differ.", "known_errors": "Against PySCF's r²SCAN with all electrons in 11 small molecules, the gradients at In, Ga and Zn were on average 10 to 12% too small with the usual potentials, and 2 to 4% with semicore ones, which free the next s and p shells. With either they were about 4% too small at O, and 3% too large at H. In four cells of amorphous InGaZnO₄, semicore potentials raised In's by 10%, Ga's by 9% and Zn's by 4%. No value here is corrected for that. In five defects' cells with the usual potentials, a cutoff of 600 eV or four k-points moved an element's in r²SCAN by under 1% on average. No larger cell was tried, and no second code has repeated a film.", "lab_check": "Against seven measured couplings of Zn, Ga and O in crystalline oxides and hydroxides, r²SCAN's median miss was 20%, which misses our bar of 15%, LAK's 20% and HSE06's 18%. r²SCAN's were 20 to 26% too small at three Ga, 43% at the one Zn, and up to 17% too large at three O. With semicore potentials, which we tried afterwards, its median miss was 18%. We found none at In or H, or in a film.", "series": "Quadrupole couplings: oxygen vacancies in amorphous In–Ga–Zn oxide (In:Ga:Zn = 1:4:1)", "cell": {"name": "cell 7, site 89", "atoms_with_no_defect": "In12 Ga48 Zn12 O102", "side_Å": 12.89, "film's_density_g/cm³": 5.53}, "charge": "+2", "metals_about_the_vacant_site_in_the_perfect_film": "Ga2Zn2", "atoms_within_4_Å_of_the_defect_or_described_below,_by_their_numbers_in_this_cell,_xyz_in_Å": "the vacant site: 0.00 0.00 0.00; O 148: -1.64 -0.21 -0.59; Ga 55: -0.92 -1.71 0.20; Zn 67: 1.63 0.65 1.66; O 108: 0.38 -0.51 2.55; O 93: -0.16 -2.30 -1.48; Ga 49: 0.47 -0.95 -2.64; O 169: 1.65 2.27 0.59; Zn 66: -2.53 1.34 0.17; O 103: 2.67 -0.75 0.74; O 155: 0.52 -2.75 0.96; O 129: 2.01 0.02 -2.39; O 79: -1.42 2.83 0.63; Zn 62: -2.24 -0.19 -2.42; O 101: -0.63 0.37 -3.35; O 118: -2.32 -2.12 1.39; Ga 22: 0.29 3.42 0.99; Ga 19: 1.07 -2.18 2.63; In 8: 3.53 -0.77 -1.17; O 142: -3.45 0.47 1.59; Ga 59: 2.00 -3.29 -0.05", "nuclei": [{"nucleus": "¹⁷O of atom 108", "is": "the most changed O within 4 Å", "neighbours_(and_how_many_O_each_metal_has)": "Ga at 1.81 Å (4 O), Zn at 1.92 Å (4 O), Zn at 1.97 Å (4 O)", "from_the_defect_Å": 2.63, "in_the_perfect_film": "Ga at 1.79 Å (4 O), Zn at 1.93 Å (4 O), Zn at 1.95 Å (5 O)", "moved_from_there_Å": 0.19, "in_the_perfect_film_in_r²SCAN": {"C_Q_MHz": 3.55, "η": 0.74}, "C_Q_MHz": {"r²SCAN": -2.97, "LAK": -2.96, "HSE06": -3.05}, "η": {"r²SCAN": 0.87, "LAK": 0.78, "HSE06": 0.9}}, {"nucleus": "⁷¹Ga of atom 55", "is": "the most changed metal within 4 Å", "neighbours": "O at 1.84, 1.88, 1.94 and 1.94 Å; nearest metal Ga at 3.17 Å", "from_the_defect_Å": 1.95, "in_the_perfect_film": "O at 1.88, 1.92, 1.93, 1.97 and 2.15 Å; nearest metal Ga at 2.77 Å", "moved_from_there_Å": 0.11, "in_the_perfect_film_in_r²SCAN": {"C_Q_MHz": -18.9, "η": 0.99}, "C_Q_MHz": {"r²SCAN": 41.9, "LAK": 41.9, "HSE06": 43.3}, "η": {"r²SCAN": 0.17, "LAK": 0.17, "HSE06": 0.18}}], "other_atoms_within_4_Å": {"columns": "the atom (and its neighbours), its distance from the defect in Å, C_Q in MHz in the perfect film in r²SCAN, the same here in r²SCAN, LAK and HSE06, and η here in r²SCAN", "rows": ["O 148 (GaZn2, was Ga2Zn2) 1.75 -1.56 -5.43 -5.21 -5.58 0.79", "Zn 67 (4 O, was 5 O) 2.42 14.9 -17.4 -17.5 -18.1 0.10", "O 93 (Ga3) 2.74 6.08 6.23 5.98 6.35 0.44", "Ga 49 (4 O) 2.84 22.1 27.6 27.7 28.6 0.32", "O 169 (Ga2Zn) 2.86 6.28 6.09 5.66 6.28 0.66", "Zn 66 (4 O) 2.87 40.1 20.1 20.4 20.5 0.87", "O 103 (In2Zn, was In2GaZn) 2.87 3.19 -2.23 -2.03 -2.39 0.88", "O 155 (Ga3) 2.96 4.72 5.20 4.82 5.40 0.45", "O 129 (In2Ga) 3.12 5.50 5.73 5.21 6.03 0.61", "O 79 (Ga2Zn) 3.23 4.25 4.03 3.64 4.26 0.42", "Zn 62 (4 O) 3.30 14.8 16.7 16.8 17.1 0.50", "O 101 (Ga2Zn) 3.43 3.49 3.28 3.04 3.40 0.84", "O 118 (Ga3) 3.43 5.36 5.68 5.33 5.86 0.78", "Ga 22 (4 O) 3.58 16.1 17.1 17.0 17.6 0.31", "Ga 19 (4 O) 3.58 29.1 33.4 33.7 34.7 0.71", "In 8 (5 O, was 6 O) 3.79 -217 174 174 186 0.90", "O 142 (InGaZn) 3.83 5.73 6.40 5.96 6.61 0.45", "Ga 59 (4 O, was 5 O) 3.85 -18.1 18.5 18.7 19.2 0.59"]}, "run_times": ["r²SCAN ground state, with core levels and field gradients, in VASP, 2 runs (173 to 174 atoms): 653 to 881 s each on 16 vCPUs (AMD EPYC, Intel Xeon).", "LAK ground state, with core levels and field gradients, in VASP (173 atoms): 678 s on 16 vCPUs (Intel Xeon).", "HSE06 ground state, with core levels and field gradients, in VASP (173 atoms): 2,377 s on 16 vCPUs (Intel Xeon)."]}